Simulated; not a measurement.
{"formula": "GeAs4Se7", "space_group": "P-3m1", "property": "phonon spectrum", "method": {"name": "harmonic phonons by finite displacements in r²SCAN+rVV10", "program": "Our DFT code for the forces and phonopy 4.13 for the interpolation, with our own scripts for the force constants and sums", "known_error": "In our tests of r²SCAN, 11 of 136 crystals with a measured structure had an imaginary mode, and in 7 crystals whose lowest mode was at 20i to 73i cm⁻¹, VASP's lay within 9 cm⁻¹ of it."}, "notes": ["The force constants are from frozen waves at 4 distinct wavevectors, on a superlattice that is at least 7 Å across.", "The LO–TO splitting is from Born charges and ε∞ found by perturbation theory in our DFT code with r²SCAN.", "The zone's boundary is listed only where a wave doubles the cell.", "The dispersion's lines are in the reciprocal axes of the conventional cell, and run from Γ up to the wave that doubles the primitive cell. A point with * is interpolated, which is least sure for the lowest branches, and can make a real mode imaginary. At ζ = 0 the longitudinal modes have their shift for that direction. On a superlattice under 10 Å across, a low mode with * can be off by half or more, as one was in our test of HfVGe.", "A negative frequency is an imaginary one."], "caution": "Some of these results are doubtful; see the notes after them.", "values": {"has_imaginary_modes": true, "most_imaginary_frequency_cm-1": -59, "most_imaginary_at": "M", "highest_frequency_cm-1": 251, "optical_frequencies_at_gamma_cm-1": [-54, -54, 4, 4, 30, 39, 39, 51, 51, 62, 62, 69, 84, 84, 98, 117, 117, 126, 145, 145, 147, 147, 148, 148, 149, 149, 164, 164, 184, 229, 238, 245, 251], "frequencies_at_zone_boundary_cm-1": {"M": [-59, -53, -32, 20, 65, 70, 82, 84, 88, 88, 88, 92, 93, 96, 101, 109, 113, 114, 114, 117, 120, 124, 136, 138, 138, 143, 145, 145, 150, 154, 157, 161, 186, 210, 216, 226], "L": [-58, -54, -22, -19, 65, 72, 82, 83, 85, 90, 91, 92, 92, 95, 101, 109, 113, 114, 115, 117, 121, 122, 136, 137, 140, 143, 145, 146, 150, 154, 157, 161, 186, 210, 216, 226], "A": [-46, -46, -3, -3, 15, 15, 18, 21, 39, 39, 40, 40, 62, 62, 70, 84, 84, 97, 118, 118, 127, 145, 145, 147, 147, 148, 148, 149, 149, 164, 169, 196, 234, 238, 245, 251]}, "dispersion_cm-1": {"(ζ, 0, 0)": {"ζ = 0": [-54, -11, 0, 0, 0, 4, 30, 39, 39, 48, 51, 62, 62, 69, 84, 84, 98, 117, 117, 126, 145, 145, 147, 147, 148, 148, 148, 149, 164, 164, 184, 194, 229, 238, 245, 251], "ζ = 1/4*": [29, 46, 52, 58, 58, 60, 70, 70, 80, 87, 94, 95, 96, 99, 106, 109, 110, 119, 120, 126, 129, 133, 135, 137, 138, 141, 146, 164, 176, 183, 186, 190, 206, 212, 214, 218], "ζ = 1/2": [-59, -53, -32, 20, 65, 70, 82, 84, 88, 88, 88, 92, 93, 96, 101, 109, 113, 114, 114, 117, 120, 124, 136, 138, 138, 143, 145, 145, 150, 154, 157, 161, 186, 210, 216, 226]}, "(ζ, ζ, 0)": {"ζ = 0": [-54, -11, 0, 0, 0, 4, 30, 39, 39, 48, 51, 62, 62, 69, 84, 84, 98, 117, 117, 126, 145, 145, 147, 147, 148, 148, 148, 149, 164, 164, 184, 194, 229, 238, 245, 251], "ζ = 1/3*": [51, 53, 53, 58, 58, 85, 87, 94, 94, 106, 106, 108, 110, 113, 113, 116, 116, 121, 121, 130, 132, 132, 134, 134, 134, 134, 139, 139, 139, 149, 149, 155, 169, 172, 172, 172], "ζ = 1/2": [-59, -53, -32, 20, 65, 70, 82, 84, 88, 88, 88, 92, 93, 96, 101, 109, 113, 114, 114, 117, 120, 124, 136, 138, 138, 143, 145, 145, 150, 154, 157, 161, 186, 210, 216, 226]}, "(0, 0, ζ)": {"ζ = 0": [-54, -54, 0, 0, 0, 4, 4, 30, 39, 39, 51, 51, 62, 62, 69, 84, 84, 98, 117, 117, 127, 145, 145, 147, 147, 148, 148, 149, 149, 164, 169, 196, 234, 239, 245, 251], "ζ = 1/4*": [-50, -50, 1, 1, 9, 9, 10, 27, 39, 39, 46, 46, 62, 62, 70, 84, 84, 98, 118, 118, 127, 145, 145, 147, 147, 148, 148, 149, 149, 164, 169, 196, 234, 239, 245, 251], "ζ = 1/2": [-46, -46, -3, -3, 15, 15, 18, 21, 39, 39, 40, 40, 62, 62, 70, 84, 84, 97, 118, 118, 127, 145, 145, 147, 147, 148, 148, 149, 149, 164, 169, 196, 234, 238, 245, 251]}}, "density_of_states": {"bin_width_cm-1": 20, "percent_of_modes": [1, 3, 7, 8, 14, 16, 18, 12, 5, 5, 6, 1, 0], "percent_imaginary": 2.1}, "mean_frequency_cm-1": null, "zero_point_energy_meV_per_atom": null, "vibrational_entropy_J_per_K_mol_atoms": null, "isochoric_heat_capacity_J_per_K_mol_atoms": null}, "structure": {"cell": {"a": 3.799, "c": 21.958}, "sites": [["Ge", "1a", 0, 0, 0], ["As", "2d", "1/3", "2/3", 0.1562], ["As", "2d", "1/3", "2/3", 0.4207], ["Se", "1b", 0, 0, 0.5], ["Se", "2c", 0, 0, 0.2211], ["Se", "2d", "1/3", "2/3", 0.6451], ["Se", "2d", "1/3", "2/3", 0.9245]], "relaxed_in": "r²SCAN+rVV10", "starting_structure": "a calculated one from the Alexandria database"}, "ground_state": {"method": "r²SCAN+rVV10", "program": "our DFT code", "energy_above_hull_meV_per_atom": 59, "magnetic_order": "none"}, "notes_on_the_results": {"notes": ["There are imaginary modes at 4 of the 4 wavevectors that were calculated. The lowest calculated mode is 59i cm⁻¹ at M. It has 88% of its kinetic energy on As, and moves the atoms mostly along c. As moves furthest. So the crystal would distort at 0 K, unless zero-point motion prevents it. Heat can make such a structure stable, which harmonic phonons can't show.", "The optical frequencies at Γ are without the shift of the longitudinal modes, which takes none above the highest.", "The sums over the modes don't count as values, since they need every mode to be real. With every imaginary mode, which is 2.1% of all, taken as a real one of the same size, the sums over the zone give a mean frequency of 119 cm⁻¹, a zero-point energy of 22.1 meV per atom, and at 298 K an entropy of 41.9 and a heat capacity of 24.2 J/(K·mol of atoms).", "The remaining notes are on the crystal's structure and ground state.", "At its size, the gap in r²SCAN+rVV10 is typically 20 to 40% too narrow, by our tests, and can be under half the real one."]}, "run_times": {"this_property": ["Our DFT code, r²SCAN+rVV10 single point, 48 runs: from 9 s (12 atoms, 288 k-points) to 2.1 min (24 atoms, 144 k-points) on 16 vCPUs (AMD EPYC), summing to 50 min.", "Our DFT code, r²SCAN DFPT permittivity and Born charges with their ground state (12 atoms, 200 k-points, 1,600-point k-mesh for the density and further k-points of its own for the field's response): 2.5 min on 16 vCPUs (AMD EPYC).", "phonopy, phonon spectrum and thermal properties from given force constants (12 atoms): 4 s on 4 vCPUs (AMD EPYC).", "phonopy, phonon density of states from given force constants (12 atoms): 3 s on 4 vCPUs (AMD EPYC).", "phonopy, phonon dispersion from given force constants (12 atoms): 2 s on 4 vCPUs (AMD EPYC).", "Together these used 14 vCPU-hours."]}}